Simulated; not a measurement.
{"step": "CH3N* → CH3* + N*", "face": "Ru(0001)", "about": "Part of a network of reactions for the thermal atomic layer deposition of Ru on itself. The slab was cut from the crystal at rev-vdW-DF2's lattice (a = 2.711, c = 4.276 Å), and is 6.4 Å thick, with its lowest 50% of atoms held. In rev-vdW-DF2's tests of this slab with Cl, CO and an adatom, a finer k-mesh than the energies' moved an energy of adsorption by up to 0.01 eV (0.5%), a wider cell (where the site was the same) by 0.01 eV (0.6%), and more held layers by 0.07 eV (3.3%), where the percentages are of those energies' mean size.", "method": "Plane-wave PAW DFT in our DFT code. rev-vdW-DF2 made the structures and vibrations, from starts that learned potentials proposed, and r²SCAN+rVV10, optB88-vdW and RPBE are single points on those structures. optB88-vdW is close kin to rev-vdW-DF2, so their agreement shows little, and RPBE has no dispersion, so it binds large fragments too weakly. A star marks what is adsorbed. Each fragment is alone in its cell on a clean face, where a film that grows is crowded and rough. Energies are electronic, with no zero-point energy unless they say so. The slab is Ru64, with its lowest 32 atoms held, in a cell of 1.02 nm² by 22.5 Å, with a dipole correction. Its k-mesh is 2×2 shifted for structures and 3×3 shifted for energies, which are extrapolated from a Gaussian smearing of 0.2 eV. Each energy had a search for lower electronic states. rev-vdW-DF2's also tested for a magnet, and the other methods have spin only where it found one. Wavenumbers are with the slab held still, so by the reduced mass the stretch of a bond to one of its atoms is too low, by up to about half where that atom is much the lighter. Reactants and products are each at their lowest found, and apart, from runs that aren't among those timed here. Atoms count as bonded within 1.22 times the sum of their covalent radii plus 0.1 Å, and hollows of different stacking aren't told apart.", "search": "The learned potential PET-MAD began 18 scans and 40 guesses with the bonds half made, and refined the lowest, which it also tried at 24 other places. Another learned potential climbed from 32 copies of the lowest tops. DFT tried 1 of the lowest paths, and a lower one may exist. Moves between sites and conformers are taken to be faster than the step. One calculator jumped between all these structures, which is the likely cause of any warning on its trajectory's energy.", "known_errors": ["Against 15 barriers of small molecules on Ru, Rh, Ir and NiAl, derived from measurements (three are those of functionals that match molecular beams, one of them RPBE), the mean absolute error was 0.41 eV (46% of the mean size) in rev-vdW-DF2, 0.50 (55%) in r²SCAN+rVV10, 0.35 (39%) in optB88-vdW and 0.16 (18%) in RPBE. On average rev-vdW-DF2 put the 7 from the gas 0.56 eV (77%) too low, the 5 splittings on the surface 0.29 eV (31%) too low and the 3 recombinations 0.28 eV (22%) too high. In rev-vdW-DF2, 29 differences between them of over 0.2 eV (0.87 on average) were 58% off, and 86% had the right sign. So rev-vdW-DF2 missed our pass mark (0.2 eV and 25%, with differences under 50% off and 85% right in sign). RPBE met it. Trends between faces are barely tested. No measured case had a halogen, a precursor or a large ligand, or was on Mo or a silicide.", "A random 162 steps were searched again on PET-MAD alone, about three times as hard and from another seed. In rev-vdW-DF2 its top was over 0.1 eV lower (about 14% of a typical barrier) in 24, and that much higher in 11. Only 10 of the lower ones were converged saddles that lead to the products, and those were at most 0.5 eV lower.", "As a test of the program alone, VASP made r²SCAN+rVV10 single points on the same structures for 1099 steps of smaller fragments without spin. Its barriers differed from our DFT code's by a mean 0.004 eV (0.6% of their mean size), and by at most 0.03."], "outcome": "The top is a saddle that was converged on DFT's forces, with a negative curvature along its mode. DFT relaxations from its two sides gave the structures before and after it. Those could stop at 0.05 eV/Å, so either may be a shelf and no true minimum.", "top_above_the_reactants_eV": {"rev-vdW-DF2": 1.47, "r²SCAN+rVV10": 1.5, "optB88-vdW": 1.49, "RPBE": 1.52, "range": "0.05 eV, 3% of their mean size (0.03 eV without RPBE)"}, "reaction_energy_eV": {"rev-vdW-DF2": -0.24, "r²SCAN+rVV10": -0.4, "optB88-vdW": -0.13, "RPBE": -0.06, "range": "0.34 eV, 164% of their mean size (0.27 eV without RPBE)", "signs": "agree"}, "rates": {"about": "By transition-state theory, at kT/h over the highest in free energy of the top and the two sides, with no tunnelling, diffusion or count of equivalent paths. Where two fragments meet, a constant is per site, and is to be multiplied by both coverages. The adsorbate's atoms vibrate harmonically on a rigid slab, with imaginary modes and those under 50 cm⁻¹ raised to that, which understates the entropy of what is loosely bound.", "°C": [200, 300, 400], "forward": {"rev-vdW-DF2_zero_point_change_to_the_top_eV": -0.11, "rev-vdW-DF2_prefactor_over_the_top_at_300_°C_per_s": "1.0e+13", "log10_rate_constant_per_s": {"rev-vdW-DF2": [-1.6, 1.0, 2.9], "r²SCAN+rVV10": [-1.9, 0.8, 2.7], "optB88-vdW": [-1.8, 0.9, 2.8], "RPBE": [-2.1, 0.6, 2.5], "range": [0.5, 0.4, 0.4], "range_without_RPBE": [0.3, 0.2, 0.2]}}, "backward": {"rev-vdW-DF2_zero_point_change_to_the_top_eV": 0.04, "rev-vdW-DF2_prefactor_over_the_top_at_300_°C_per_s": "2.2e+13", "log10_rate_constant_per_s": {"rev-vdW-DF2": [-5.3, -2.0, 0.3], "r²SCAN+rVV10": [-7.3, -3.7, -1.1], "optB88-vdW": [-4.3, -1.2, 1.0], "RPBE": [-3.9, -0.9, 1.3], "range": [3.4, 2.8, 2.4], "range_without_RPBE": [3.0, 2.5, 2.1]}}}, "in_rev-vdW-DF2": {"apart": {"CH3N*": "N to 3 Ru", "CH3*": "C to 3 Ru", "N*": "N to 3 Ru"}, "along_the_path": {"before": {"eV_against_the_top_on_the_structures_mesh": -1.42, "parting_C1–N5_Å": 1.47, "bonded": "N to 3 Ru"}, "top": {"eV_against_the_top_on_the_structures_mesh": 0.0, "parting_C1–N5_Å": 1.96, "bonded": "C to 1 Ru; N to 3 Ru"}, "after": {"eV_against_the_top_on_the_structures_mesh": -1.56, "parting_C1–N5_Å": 3.33, "bonded": "C to 3 Ru; N to 3 Ru"}}, "at_the_top": {"bonds_to_the_slab_Å": {"C1–Ru(s)": [2.38], "N5–Ru(s)": [1.94, 1.94, 1.95]}, "own_bonds_Å": {"C1–H2": 1.09, "C1–H3": 1.11, "C1–H4": 1.09}, "bader_charge_e": -0.72, "bader_charges_e": {"C1": -0.07, "H2": 0.06, "H3": 0.05, "H4": 0.06, "N5": -0.82}, "work_function_eV": {"clean": 5.3, "with_it": 4.91}, "d_band_centre_of_the_bonded_atoms_when_clean_eV": -1.46, "largest_move_of_a_slab_atom_Å": 0.13, "wavenumbers_cm-1": "597i 108 153 245 338 469 481 682 814 1112 1350 1375 2876 3058 3139", "structure_Å": "C1 0.00 0.00 2.47; H2 0.92 -0.36 2.94; H3 0.00 1.10 2.37; H4 -0.92 -0.36 2.93; N5 0.01 -1.40 1.11; Ru(s) 0.01 0.27 0.11; Ru(s) -1.43 -2.20 0.07; Ru(s) 1.44 -2.19 0.06"}}, "run_times": ["a search for a fragment's poses with the learned potential PET-MAD (69 atoms): 126 s on 16 vCPUs (AMD EPYC).", "a search for a step's saddles with the learned potential PET-MAD (69 atoms): 1,133 s on 16 vCPUs (AMD EPYC).", "rev-vdW-DF2 search for a saddle and its ends in our DFT code, with the learned potential PET-MAD choosing the steps (69 atoms): 342 s on 16 vCPUs (AMD EPYC).", "rev-vdW-DF2 relaxation of a slab in our DFT code (64 atoms): 29 s on 16 vCPUs (AMD EPYC).", "rev-vdW-DF2 single point on a slab in our DFT code, with a search for lower electronic states, 3 runs (64 to 69 atoms): 16 to 310 s each on 16 vCPUs (AMD EPYC).", "r²SCAN+rVV10 single point on a slab in our DFT code, with a search for lower electronic states, 2 runs (64 to 69 atoms): 121 to 130 s each on 16 vCPUs (AMD EPYC).", "optB88-vdW single point on a slab in our DFT code, with a search for lower electronic states, 2 runs (64 to 69 atoms): 32 to 44 s each on 16 vCPUs (AMD EPYC).", "RPBE single point on a slab in our DFT code, with a search for lower electronic states, 2 runs (64 to 69 atoms): 24 to 32 s each on 16 vCPUs (AMD EPYC).", "searches for saddles and their ends with a learned potential, and not DFT (69 atoms): 19 s on one shared H100.", "rev-vdW-DF2 force constants of an adsorbate by finite differences in our DFT code (69 atoms): 446 s on 16 vCPUs (AMD EPYC)."]}